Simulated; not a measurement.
{"formula": "SrNi2Pt3", "space_group": "P6/mmm", "property": "relaxed structure and formation energy", "method": {"name": "r²SCAN", "program": "our DFT code", "known_error": "On magnetic metals in our tests, it missed measured formation enthalpies by 0.08 eV per atom and volumes by 2% on average. Its competing phases and elements may have used any of our builds. Put on one zero, their energies agreed within 0.13 meV per atom in nine of ten, but about one magnetic run in fifty ended in another state."}, "notes": ["A learned potential took the relaxation's first steps, and DFT finished it. No distortion of lower symmetry was looked for, except any that an order of spins or orbitals brings, so the crystal may be unstable against one.", "The values with spin–orbit coupling rest on a further run, with no atom moved and the spins started along c. All the others leave it out. In our tests on six compounds, our DFT code and VASP differed by 0.01 eV per atom on average in the coupling's effect on the formation energy.", "The hull is built from a list of measured and predicted phases of these elements, in the same method. Most of those were relaxed by a learned potential and then loosely by DFT, which in a few left the potential's cell as it was.", "In our tests the cohesive energies of 22 transition metals missed by 0.4 eV per atom on average, and a compound carries its elements' errors in proportion.", "The states at the Fermi level are averaged over about 0.1 eV.", "The formation energy is relative to fcc Sr (ferromagnetic in r²SCAN, unlike the real metal; the moments lower that metal by about 8 meV per Sr atom), ferromagnetic fcc Ni and fcc Pt.", "Our list of phases has no other structure of this formula, so none was compared."], "caution": "Some of these results are doubtful; see the notes after them.", "values": {"formation_energy_eV_per_atom": -0.506, "energy_above_hull_meV_per_atom": 23, "cohesive_energy_eV_per_atom": 5.2, "band_gap_eV": 0.0, "states_at_fermi_level_per_eV_per_atom": 0.59, "unenhanced_sommerfeld_coefficient_mJ_per_K2_per_mol_of_atoms": 1.39, "density_g_per_cm3": 12.94, "volume_Å3_per_atom": 16.9, "magnetic_order": "antiferromagnetic", "kind_of_order_is_decided_in_this_method": true, "net_moment_μB_per_formula_unit": 0.0, "formation_energy_with_spin_orbit_eV_per_atom": -0.493, "band_gap_with_spin_orbit_eV": 0.0, "states_at_fermi_level_with_spin_orbit_per_eV_per_atom": 0.61, "dimensions_of_bonding": 3, "is_polar": false, "nearest_neighbours_Å": {"Ni–Pt": 2.54, "Sr–Ni": 3.11}, "neighbours": {"Sr": "6 Ni at 3.11 Å, 12 Pt at 3.37 Å and 2 Sr at 4.03 Å", "Ni": "6 Pt at 2.54 Å, 3 Sr at 3.11 Å and 3 Ni at 3.11 Å", "Pt": "4 Ni at 2.54 Å, 4 Pt at 2.70 Å and 4 Sr at 3.37 Å [icosahedron]"}, "lowest_mixture_of_other_formulas": [{"formula": "Ni3Pt", "space_group": "Pm-3m", "share_of_atoms": 0.444, "formation_energy_eV_per_atom": -0.09, "structure_is_from": "the Materials Project"}, {"formula": "SrPt2", "space_group": "Fd-3m", "share_of_atoms": 0.333, "formation_energy_eV_per_atom": -0.946, "structure_is_from": "the Materials Project"}, {"formula": "SrPt3", "space_group": "R-3m", "share_of_atoms": 0.222, "formation_energy_eV_per_atom": -0.782, "structure_is_from": "OQMD"}], "energy_above_that_mixture_meV_per_atom": 23}, "structure": {"cell": {"a": 5.394, "c": 4.026}, "sites": [["Sr", "1a", 0, 0, 0], ["Ni", "2c", "1/3", "2/3", 0], ["Pt", "3g", 0.5, 0, 0.5]], "relaxed_in": "r²SCAN", "before_relaxation": {"source": "a calculated one from the Alexandria database", "space_group": "P6/mmm", "cell": {"a": 5.443, "c": 4.055}, "sites": [["Sr", "1a", 0, 0, 0], ["Ni", "2c", "1/3", "2/3", 0], ["Pt", "3g", 0.5, 0, 0.5]]}}, "notes_on_the_results": {"notes": ["The relaxed crystal is itself among the listed phases, one from Alexandria.", "Only some starts reach its moments, and DFT often gives such a metal moments that the real one lacks, so this one's may not be real."]}, "run_times": {"relaxation_and_ground_state": ["The learned potential PET-OMat, first guess at the structure, which DFT may not use (6 atoms): 16 s on 4 vCPUs (AMD EPYC).", "Our DFT code, r²SCAN single point, 11 runs: from 8 s (6 atoms, 640 k-points, light settings) to 32 s (12 atoms, 320 k-points, spin-polarised, light settings) on 4 vCPUs (AMD EPYC), summing to 2.7 min.", "Our DFT code, r²SCAN single point, 5 runs (12 atoms, spin-polarised): from 13 s (486 k-points) to 19 s (320 k-points, light settings) on 16 vCPUs (AMD EPYC), summing to 82 s.", "Our DFT code, r²SCAN relaxation, 3 runs (6 atoms): from 13 s (441 k-points, 5 steps) to 15 s (972 k-points, 4 steps) on 4 vCPUs (AMD EPYC), summing to 43 s.", "Our DFT code, r²SCAN relaxation, 2 runs (12 atoms, spin-polarised): 17 s (245 k-points, 5 steps) and 18 s (486 k-points, 4 steps) on 16 vCPUs (AMD EPYC).", "Our DFT code, r²SCAN single point with band energies (12 atoms, 486 k-points, bands at 95 k-points, spin-polarised): 27 s on 16 vCPUs (AMD EPYC).", "Our DFT code, r²SCAN single point with density of states (12 atoms, 108 k-points, 864-point k-mesh for the density of states, spin-polarised): 15 s on 16 vCPUs (AMD EPYC).", "Our DFT code, r²SCAN+SOC single point with density of states (12 atoms, 108 k-points, 864-point k-mesh for the density of states): 44 s on 16 vCPUs (AMD EPYC).", "Together these used 69 vCPU-minutes."]}}